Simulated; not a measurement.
{"formula": "NiPd8Pt2", "space_group": "C2/m", "property": "relaxed structure and formation energy", "method": {"name": "r²SCAN", "program": "dft", "known_error": "On magnetic metals in our tests, it missed measured formation enthalpies by 0.08 eV per atom and volumes by 2% on average. Its competing phases and elements may have used any of our builds. Put on one zero, their energies agreed within 0.13 meV per atom in nine of ten, but about one magnetic run in fifty ended in another state."}, "notes": ["A learned potential took the relaxation's first steps, and DFT finished it. No distortion of lower symmetry was looked for, except any that an order of spins or orbitals brings, so the crystal may be unstable against one.", "The values with spin–orbit coupling rest on a further run, with no atom moved and the spins started along c. All the others leave it out.", "The hull is built from a list of measured and predicted phases of these elements, in the same method. Most of those were relaxed by a learned potential and then loosely by DFT, which in a few left the potential's cell as it was.", "In our tests the cohesive energies of 22 transition metals missed by 0.4 eV per atom on average, and a compound carries its elements' errors in proportion.", "The states at the Fermi level are averaged over about 0.1 eV.", "A label such as Pd1 counts that element's sites, in the structure's order.", "The formation energy is relative to ferromagnetic fcc Ni, fcc Pd (ferromagnetic in r²SCAN, unlike the real metal; the moments lower that metal by about 10 meV per Pd atom) and fcc Pt.", "Our list of phases has no other structure of this formula, so none was compared.", "r²SCAN can give a metal moments that are too large, or that the real one lacks, and can choose the wrong order."], "values": {"formation_energy_eV_per_atom": -0.016, "energy_above_hull_meV_per_atom": 28, "cohesive_energy_eV_per_atom": 4.45, "band_gap_eV": 0.0, "states_at_fermi_level_per_eV_per_atom": 1.15, "unenhanced_sommerfeld_coefficient_mJ_per_K2_per_mol_of_atoms": 2.72, "density_g_per_cm3": 13.34, "volume_Å3_per_atom": 14.71, "magnetic_order": "ferromagnetic", "kind_of_order_is_decided_in_this_method": true, "net_moment_μB_per_formula_unit": 4.31, "formation_energy_with_spin_orbit_eV_per_atom": -0.018, "band_gap_with_spin_orbit_eV": 0.0, "states_at_fermi_level_with_spin_orbit_per_eV_per_atom": 1.2, "dimensions_of_bonding": 3, "is_polar": false, "nearest_neighbours_Å": {"Ni–Pd": 2.68, "Pd–Pd": 2.69, "Pt–Pt": 2.74}, "neighbours": {"Ni": "12 Pd at 2.68 to 2.74 Å [cuboctahedron]", "Pd1": "1 Ni at 2.68 Å, 8 Pd at 2.72 to 2.81 Å and 3 Pt at 2.77 Å [cuboctahedron]", "Pd2": "1 Ni at 2.73 Å, 8 Pd at 2.73 to 2.80 Å and 3 Pt (2 at 2.75 and 1 at 2.78 Å) [cuboctahedron]", "Pd3": "7 Pd at 2.69 to 2.79 Å, 2 Ni at 2.74 Å and 3 Pt (1 at 2.75 and 2 at 2.81 Å) [cuboctahedron]", "Pd4": "9 Pd at 2.69 to 2.81 Å, 2 Ni at 2.72 Å and 1 Pt at 2.77 Å [cuboctahedron]", "Pt": "2 Pt at 2.74 Å and 10 Pd at 2.75 to 2.81 Å [cuboctahedron]"}, "shortest_distances_of_other_pairs_Å": {"Ni–Ni": 3.9, "Ni–Pt": 3.94}, "lowest_mixture_of_other_formulas": [{"formula": "Pd", "share_of_atoms": 0.545}, {"formula": "NiPd2Pt2", "space_group": "I4/mmm", "share_of_atoms": 0.455, "formation_energy_eV_per_atom": -0.096, "structure_is_by_analogy": true}], "energy_above_that_mixture_meV_per_atom": 28}, "structure": {"cell": {"a": 14.063, "b": 3.897, "c": 6.111, "beta": 104.84}, "sites": [["Ni", "2a", 0, 0, 0], ["Pd", "4i", 0.0887, 0, 0.4432], ["Pd", "4i", 0.18, 0, 0.9081], ["Pd", "4i", 0.3658, 0, 0.823], ["Pd", "4i", 0.4561, 0, 0.268], ["Pt", "4i", 0.2748, 0, 0.3666]], "relaxed_in": "r²SCAN", "before_relaxation": {"source": "a calculated one from the Alexandria database", "space_group": "C2/m", "cell": {"a": 14.179, "b": 3.925, "c": 6.202, "beta": 105.15}, "sites": [["Ni", "2a", 0, 0, 0], ["Pd", "4i", 0.0894, 0, 0.4479], ["Pd", "4i", 0.1798, 0, 0.9082], ["Pd", "4i", 0.3659, 0, 0.8231], ["Pd", "4i", 0.4559, 0, 0.2673], ["Pt", "4i", 0.2738, 0, 0.3657]]}}, "run_times": {"relaxation_and_ground_state": ["The learned potential PET-OMat, first guess at the structure, which DFT may not use (11 atoms): 12 s on 4 vCPUs (AMD EPYC).", "r²SCAN single point, 2 runs (11 atoms): 26 s (72 k-points, spin-polarised) and 26 s (336 k-points, light settings) on 4 vCPUs (AMD EPYC).", "r²SCAN single point, 14 runs (spin-polarised): from 13 s (11 atoms, 336 k-points, light settings) to 3.3 min (22 atoms, 192 k-points, light settings) on 16 vCPUs (AMD EPYC), summing to 12 min.", "r²SCAN relaxation, 4 runs (spin-polarised): from 31 s (11 atoms, 240 k-points, 5 steps) to 76 s (22 atoms, 280 k-points, 4 steps) on 16 vCPUs (AMD EPYC), summing to 3.5 min.", "r²SCAN single point with band energies (11 atoms, 600 k-points, bands at 372 k-points, spin-polarised): 62 s on 16 vCPUs (AMD EPYC).", "r²SCAN single point with density of states (11 atoms, 135 k-points, 1,080-point k-mesh for the density of states, spin-polarised): 24 s on 16 vCPUs (AMD EPYC).", "r²SCAN+SOC single point with density of states (11 atoms, 135 k-points, 1,080-point k-mesh for the density of states): 2.9 min on 16 vCPUs (AMD EPYC).", "Together these used 5.5 vCPU-hours."]}}